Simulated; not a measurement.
{"material": "amorphous SiO₂/largely crystalline HfO₂ with an oxide layer of 75% Sr and 25% Al", "family": "dipole layers between amorphous silica and largely crystalline hafnia", "design": {"dopant": "Al", "codopant": "Sr", "share": 75}, "added_cations_1e14_per_cm2": {"Al": 1.81, "Sr": 5.44}, "method": "Learned potentials made this structure. NEP89 quenched the two films, and PET-MAD relaxed them, and then, with every mass set to 25 u, melted the middle of the stack at 5000 K, held it at 3200 K for 4.5 ps, cooled it to 1400 K in 9 ps and then to 100 K, and relaxed it. r²SCAN at 500 eV (PAW, Γ point, dipole correction) then relaxed it for up to 12 steps, towards 0.12 eV/Å. Atoms tagged 0 stayed where the potentials put them, and those tagged 2 moved as one body. The undoped stacks' and crystalline oxides' values were calculated beforehand in the DFT code, with the same PAW files. A threshold shift is the vacuum step of a blank, which is the same stack with a layer of HfO₂, less this stack's.", "check_against_measurements": "This method missed its check: for six elements, differences between mean shifts were 0.32 V off, where 0.25 was allowed and predicting no change gives 0.44. That supports a large change's direction, and not its size. The other quantities are unchecked. Measured with Al alone, in other stacks: +40 mV for each 10¹⁴/cm² (Suarez-Segovia et al., IEEE Electron Device Letters), and +0.12 V for 0.56 nm of its oxide (Zheng et al., IEEE Transactions on Electron Devices, 2022). Measured with Sr alone, in other stacks: the most negative of five caps of unknown dose (Kirsch et al., Applied Physics Letters, 2008), whose shifts were 0.25 to 0.6 V in size (Sivasubramani et al., VLSI Symposium 2007).", "limits": "There is no silicon channel, gate metal or fixed charge, and the layer was put at the interface by hand. The potentials have no explicit long-range electrostatics. PET-MAD's energies favour large dipoles more than r²SCAN's do, so it probably exaggerates differences between layers. The slab's free faces can set its gap. The melt's height is fixed by an assumed volume for each oxide, which the added thickness mostly repeats.", "note": "This is one small glass. Its step scatters from glass to glass by 0.6 to 1.2 V, depending on the layer, so only the mean of many is a prediction. A state's shares are as the DFT code divides it among the atoms, and another division would give other shares.", "zero_of_the_shifts": "The blank only adds HfO₂ to HfO₂, which should shift nothing, yet its vacuum step lies 0.26 ± 0.05 V from that of the stack with no layer, for an unknown cause. So the zero of these shifts is unsure by about that much, and those from the blank were mostly more negative than the measured ones.", "threshold_shift_of_all_cells_V": {"mean": -0.864, "standard_error": 0.083, "cells": 128, "mean_from_the_stack_with_no_layer": -0.599}, "r2SCAN": {"vacuum_step_hafnia_less_silica_eV": -1.792, "slab_gap_eV": 3.881, "highest_filled_state_shares": {"O": 0.96, "Si": 0.04, "Hf": 0.0, "Sr": 0.0, "Al": 0.0}, "lowest_empty_state_shares": {"O": 0.39, "Si": 0.0, "Hf": 0.61, "Sr": 0.0, "Al": 0.0}, "threshold_shift_V": -0.03, "largest_force_left_eV_per_angstrom": 0.398, "dopants": {"Al": {"effective_coordination_number": 3.9, "oxygen_bond_angstrom": 1.754, "share_of_its_oxygens_on_Si": 0.62, "share_of_its_oxygens_on_Hf": 0.38}, "Sr": {"effective_coordination_number": 5.42, "oxygen_bond_angstrom": 2.519, "share_of_its_oxygens_on_Si": 0.57, "share_of_its_oxygens_on_Hf": 0.46}}, "Si_O_Si_bridges": 43, "oxygens_on_one_Si": 11, "O_O_bonds": 0}, "structure_from_the_learned_potentials": {"cell_angstrom": [10.5, 10.5, 29.0], "elements": "O O Si O O O O O O Si Si Si Si O O Si O Si O O O Si Si O O Si O O Si O O O O Si O Si Si O O Si O O O O O O O O Si O O O Si O O O O Si Si Si Si O Si Si O O O O O Si O O Hf O O Hf O Hf Hf O O O Hf Hf O O Hf O Hf O Hf O O O Hf O Hf O O O O O Hf O O O O O O O O O O O O O O O O Hf O O Hf Hf O O O Hf O O Hf Hf O O O Hf O O Hf Hf O Hf Hf Hf Sr Sr O Sr O O Al O O O O Sr O Sr Al Sr O", "tags": "11001001010010001110111011101010100111100110100101100101011000010011101021212121212121112222221211111221222211121111211111121122221122221221212211111111111111111", "positions_angstrom": [[9.784, 5.679, 13.926], [4.297, 8.399, 9.945], [0.344, 5.976, 6.229], [9.718, 9.804, 5.417], [4.484, 5.186, 10.319], [4.152, 6.838, 7.916], [7.251, 0.693, 5.302], [8.685, 4.545, 11.672], [0.529, 8.757, 7.536], [7.444, 10.439, 11.333], [0.458, 9.596, 8.908], [3.5, 6.407, 6.489], [9.945, 7.366, 13.995], [6.832, 5.11, 6.779], [0.654, 3.058, 7.96], [5.507, 4.121, 6.647], [7.073, 10.455, 9.75], [9.401, 8.164, 11.188], [7.734, 5.727, 9.028], [6.113, 8.684, 7.921], [2.374, 2.446, 9.705], [5.343, 3.919, 9.732], [7.801, 5.518, 10.644], [4.323, 5.068, 6.032], [0.779, 0.684, 13.002], [2.358, 0.336, 12.995], [4.232, 7.041, 12.385], [5.189, 3.599, 8.155], [0.844, 2.11, 9.253], [5.562, 2.706, 5.775], [0.675, 7.642, 14.994], [8.28, 10.356, 7.505], [8.451, 1.113, 11.87], [6.818, 10.139, 8.188], [4.544, 0.043, 5.385], [3.454, 1.762, 10.656], [5.046, 5.89, 11.685], [6.123, 0.065, 12.223], [9.82, 9.15, 9.959], [5.759, 1.071, 5.938], [3.595, 9.379, 7.536], [7.529, 4.283, 14.028], [6.798, 4.024, 10.405], [9.48, 6.137, 7.158], [4.812, 2.601, 10.56], [8.721, 3.647, 7.509], [3.735, 7.748, 5.527], [3.024, 10.374, 14.419], [0.486, 8.895, 5.902], [0.019, 2.258, 10.601], [9.005, 6.715, 10.742], [1.92, 6.02, 6.706], [4.563, 8.34, 8.34], [5.973, 6.401, 14.78], [1.916, 9.595, 5.457], [6.601, 6.386, 11.435], [0.292, 7.362, 5.332], [3.127, 9.376, 10.501], [5.995, 4.924, 14.264], [8.717, 0.44, 6.033], [3.476, 9.358, 5.907], [0.119, 4.393, 5.75], [10.071, 3.192, 6.744], [8.973, 4.447, 13.219], [9.642, 1.796, 6.032], [0.574, 0.648, 8.532], [1.771, 9.077, 9.727], [3.119, 1.604, 12.259], [5.244, 4.672, 12.814], [8.234, 5.179, 7.646], [8.102, 8.993, 11.717], [5.866, 0.78, 7.535], [6.57, 5.932, 22.172], [8.907, 5.393, 17.775], [4.821, 7.046, 21.881], [4.368, 10.235, 16.023], [6.569, 4.559, 23.644], [4.719, 4.632, 19.443], [1.322, 3.268, 23.272], [6.453, 8.463, 19.281], [3.072, 4.559, 23.643], [7.99, 2.768, 18.548], [8.321, 8.519, 23.268], [2.848, 1.7, 18.363], [1.324, 9.774, 21.685], [3.011, 0.436, 20.05], [8.46, 4.467, 19.504], [1.257, 2.972, 17.969], [3.07, 5.932, 22.169], [3.07, 9.809, 23.644], [10.071, 0.686, 22.168], [10.071, 4.562, 23.645], [3.071, 2.118, 23.698], [6.571, 7.368, 23.697], [1.256, 9.548, 19.585], [1.322, 4.523, 21.688], [10.135, 6.961, 18.381], [10.052, 8.336, 19.94], [3.417, 1.848, 16.422], [6.022, 1.377, 16.2], [9.831, 1.797, 16.448], [8.319, 4.524, 21.689], [8.321, 3.268, 23.271], [8.718, 8.217, 17.772], [10.071, 2.12, 23.696], [3.07, 7.368, 23.694], [4.821, 1.797, 21.881], [10.071, 7.371, 23.696], [9.849, 3.099, 13.44], [8.624, 8.084, 14.541], [8.333, 0.239, 18.017], [8.319, 9.773, 21.684], [1.347, 5.692, 17.904], [10.038, 0.359, 20.016], [6.504, 0.486, 20.006], [4.67, 0.219, 18.067], [8.32, 7.048, 21.88], [10.383, 7.964, 12.495], [6.598, 5.279, 19.94], [6.651, 1.372, 18.133], [3.611, 8.387, 16.653], [10.131, 5.733, 20.047], [9.991, 1.728, 18.38], [6.57, 0.683, 22.171], [3.114, 3.249, 19.653], [3.162, 8.412, 19.561], [10.07, 9.812, 23.637], [1.322, 8.518, 23.268], [4.82, 9.77, 21.687], [1.322, 1.8, 21.881], [8.32, 9.367, 19.512], [1.355, 4.354, 19.532], [4.822, 4.521, 21.686], [6.572, 2.118, 23.697], [6.572, 9.809, 23.643], [4.821, 8.516, 23.27], [3.012, 5.762, 19.999], [8.321, 1.799, 21.88], [3.07, 0.683, 22.172], [2.923, 7.096, 18.061], [1.32, 7.048, 21.879], [4.843, 9.534, 19.682], [10.07, 5.934, 22.172], [4.822, 3.267, 23.27], [0.1, 3.909, 15.899], [6.59, 7.3, 16.891], [3.725, 0.306, 10.077], [2.882, 7.782, 14.134], [5.206, 3.904, 15.203], [5.22, 3.046, 18.13], [4.918, 2.744, 16.369], [10.121, 3.24, 19.802], [1.145, 8.263, 17.954], [1.242, 0.433, 18.101], [4.573, 5.912, 17.916], [9.837, 9.772, 15.978], [2.746, 9.473, 12.097], [6.346, 2.421, 12.524], [10.07, 1.768, 12.208], [6.42, 8.322, 13.322], [5.86, 9.265, 15.454]]}, "structure_after_r2SCAN": {"cell_angstrom": [10.5, 10.5, 29.0], "elements": "O O Si O O O O O O Si Si Si Si O O Si O Si O O O Si Si O O Si O O Si O O O O Si O Si Si O O Si O O O O O O O O Si O O O Si O O O O Si Si Si Si O Si Si O O O O O Si O O Hf O O Hf O Hf Hf O O O Hf Hf O O Hf O Hf O Hf O O O Hf O Hf O O O O O Hf O O O O O O O O O O O O O O O O Hf O O Hf Hf O O O Hf O O Hf Hf O O O Hf O O Hf Hf O Hf Hf Hf Sr Sr O Sr O O Al O O O O Sr O Sr Al Sr O", "tags": "11001001010010001110111011101010100111100110100101100101011000010011101021212121212121112222221211111221222211121111211111121122221122221221212211111111111111111", "positions_angstrom": [[9.579, 5.65, 13.995], [4.307, 8.424, 9.947], [0.344, 5.976, 6.229], [9.718, 9.804, 5.417], [4.392, 5.218, 10.335], [4.152, 6.838, 7.916], [7.251, 0.693, 5.302], [8.436, 4.548, 11.796], [0.529, 8.757, 7.536], [7.397, 10.405, 11.34], [0.458, 9.596, 8.908], [3.5, 6.407, 6.489], [9.868, 7.308, 14.092], [6.832, 5.11, 6.779], [0.654, 3.058, 7.96], [5.507, 4.121, 6.647], [7.047, 10.409, 9.757], [9.407, 8.154, 11.269], [7.813, 5.764, 9.045], [6.113, 8.684, 7.921], [2.32, 2.452, 9.711], [5.268, 3.982, 9.715], [7.728, 5.562, 10.666], [4.323, 5.068, 6.032], [0.676, 0.773, 12.853], [2.241, 0.43, 12.887], [4.161, 7.066, 12.418], [5.189, 3.599, 8.155], [0.803, 2.118, 9.241], [5.562, 2.706, 5.775], [0.608, 7.417, 15.1], [8.28, 10.356, 7.505], [8.382, 1.121, 11.799], [6.818, 10.139, 8.188], [4.544, 0.043, 5.385], [3.434, 1.797, 10.627], [4.977, 5.925, 11.698], [6.084, 0.067, 12.233], [9.868, 9.102, 10.01], [5.759, 1.071, 5.938], [3.595, 9.379, 7.536], [7.35, 4.143, 14.156], [6.727, 4.104, 10.345], [9.48, 6.137, 7.158], [4.772, 2.656, 10.54], [8.721, 3.647, 7.509], [3.735, 7.748, 5.527], [2.763, 10.511, 14.362], [0.486, 8.895, 5.902], [-0.087, 2.348, 10.529], [8.974, 6.697, 10.877], [1.92, 6.02, 6.706], [4.563, 8.34, 8.34], [6.034, 6.405, 14.808], [1.916, 9.595, 5.457], [6.505, 6.457, 11.391], [0.292, 7.362, 5.332], [3.142, 9.423, 10.459], [5.864, 4.921, 14.333], [8.717, 0.44, 6.033], [3.476, 9.358, 5.907], [0.119, 4.393, 5.75], [10.071, 3.192, 6.744], [8.771, 4.417, 13.332], [9.642, 1.796, 6.032], [0.574, 0.648, 8.532], [1.802, 9.098, 9.683], [3.067, 1.678, 12.223], [5.209, 4.706, 12.823], [8.234, 5.179, 7.646], [8.108, 9.002, 11.779], [5.866, 0.78, 7.535], [5.762, 6.1, 22.144], [7.882, 5.763, 17.899], [4.013, 7.214, 21.853], [3.958, 10.263, 15.975], [5.761, 4.727, 23.616], [3.888, 4.813, 19.422], [0.515, 3.436, 23.244], [5.682, 8.671, 19.289], [2.264, 4.728, 23.615], [7.224, 2.99, 18.452], [7.514, 8.687, 23.24], [2.143, 1.894, 18.341], [0.516, 9.942, 21.657], [2.251, 0.596, 20.032], [7.636, 4.656, 19.499], [0.517, 3.129, 18.002], [2.262, 6.1, 22.141], [2.263, 9.977, 23.616], [9.263, 0.854, 22.14], [9.263, 4.73, 23.617], [2.264, 2.286, 23.671], [5.764, 7.536, 23.669], [0.496, 9.732, 19.537], [0.515, 4.691, 21.66], [9.328, 7.126, 18.378], [9.283, 8.516, 19.92], [2.577, 2.365, 16.361], [5.231, 1.511, 16.189], [9.274, 1.87, 16.364], [7.512, 4.692, 21.661], [7.514, 3.436, 23.244], [7.963, 8.465, 17.753], [9.263, 2.288, 23.668], [2.262, 7.536, 23.666], [4.013, 1.965, 21.853], [9.263, 7.539, 23.668], [9.698, 3.075, 13.4], [8.588, 8.145, 14.546], [7.566, 0.471, 17.979], [7.512, 9.941, 21.656], [0.52, 5.881, 17.925], [9.264, 0.556, 19.954], [5.69, 0.7, 19.976], [3.872, 0.403, 18.007], [7.513, 7.216, 21.852], [10.396, 7.924, 12.594], [5.759, 5.464, 19.93], [5.885, 1.58, 18.141], [3.016, 8.53, 16.587], [9.327, 5.904, 20.038], [9.219, 1.944, 18.306], [5.763, 0.851, 22.143], [2.341, 3.408, 19.66], [2.386, 8.576, 19.415], [9.262, 9.98, 23.61], [0.514, 8.687, 23.24], [4.013, 9.938, 21.659], [0.515, 1.968, 21.853], [7.563, 9.572, 19.462], [0.563, 4.54, 19.515], [4.014, 4.689, 21.658], [5.764, 2.286, 23.669], [5.764, 9.978, 23.615], [4.014, 8.684, 23.242], [2.211, 5.929, 19.994], [7.513, 1.967, 21.852], [2.263, 0.851, 22.144], [2.098, 7.299, 17.875], [0.513, 7.216, 21.851], [4.043, 9.713, 19.642], [9.262, 6.102, 22.144], [4.014, 3.435, 23.242], [0.392, 3.386, 15.586], [5.892, 7.224, 17.061], [3.752, 0.349, 10.056], [2.57, 7.871, 13.915], [4.855, 4.097, 15.274], [4.452, 3.197, 18.129], [4.216, 2.968, 16.33], [9.317, 3.441, 19.746], [0.321, 8.48, 17.87], [0.535, 0.614, 18.074], [3.686, 6.006, 17.834], [9.286, 9.874, 16.082], [2.69, 9.565, 12.039], [6.371, 2.483, 12.391], [9.95, 1.83, 12.106], [6.344, 8.341, 13.401], [5.433, 9.234, 15.503]]}, "run_times": ["melt and quench of 2 cells with the learned potential PET-MAD, 64 runs (161 atoms): 2,512 to 5,317 s each on 4 vCPUs (AMD EPYC, Intel Xeon).", "r²SCAN relaxation, 128 runs (161 atoms): 124 to 1,238 s each on 16 vCPUs (AMD EPYC, Intel Xeon).", "HSE06 single point, 4 runs (161 atoms): 548 to 778 s each on 16 vCPUs (AMD EPYC, Intel Xeon)."]}